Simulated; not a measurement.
{"formula": "Ti4AuC2Sb", "space_group": "P-6m2", "property": "Bader charges", "method": {"name": "r²SCAN, with Bader's analysis of the density", "program": "our DFT code", "known_error": "In our tests on over 100 crystals, our DFT code's and VASP's mean charges of an element differed by 0.01 e in the median, and by about 0.3 e at most, in perchlorates, where our DFT code's match a calculation with all the electrons."}, "notes": ["Sites are numbered by element in the order of the structure's list, and are given only where an element's atoms differ by 0.05 e or more.", "A Bader charge is not an oxidation state: in a salt it's usually smaller, and in an alloy it also counts how the atoms share the space.", "Our own script averages the atoms' charges, and gives any maximum of the density on a bond between two like atoms of a non-metal or metalloid to those atoms.", "Electrons between the atoms, as in an electride, count as an atom's unless the density has a maximum there.", "The values leave out spin–orbit coupling."], "values": {"mean_charges_e": {"Ti": 1.55, "Au": -1.15, "C": -2.08, "Sb": -0.89}, "charges_of_unlike_sites_e": {"Ti1": 1.49, "Ti2": 1.61}, "mean_basin_volumes_Å3": {"Ti": 9.5, "Au": 24.5, "C": 13.7, "Sb": 25.1}}, "structure": {"cell": {"a": 3.147, "c": 13.401}, "sites": [["Ti", "2g", 0, 0, 0.3326], ["Ti", "2h", "1/3", "2/3", 0.1642], ["Au", "1a", 0, 0, 0], ["C", "2i", "2/3", "1/3", 0.2484], ["Sb", "1d", "1/3", "2/3", 0.5]], "relaxed_in": "r²SCAN", "starting_structure": "a calculated one from the Open Quantum Materials Database"}, "ground_state": {"method": "r²SCAN", "program": "our DFT code", "energy_above_hull_meV_per_atom": 43, "magnetic_order": "none"}, "run_times": {"this_property": ["Our DFT code, r²SCAN single point with Bader charges (8 atoms, 1,024 k-points): 38 s on 4 vCPUs (Intel Xeon)."]}}